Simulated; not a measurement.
{"formula": "Pa(HPO3)2", "space_group": "P-3m1", "property": "magnetic ordering temperature, exchange couplings and magnons", "method": {"name": "r²SCAN+rVV10 fit to collinear orders' energies, with a classical Monte Carlo", "program": "The DFT code and UppASD 6.0.2", "known_error": "Our tests had too few crystals with such spins to give its error."}, "notes": ["These values belong to the calculated collinear order, which may well not be the real one, and another order would have others.", "The couplings are from the energies of collinear orders, with the relaxed crystal held. 6 runs were made, in cells of up to 22 atoms. The k-meshes have 36 points.", "The Curie–Weiss temperature is much rougher than an ordering temperature, and can have the wrong sign where couplings compete.", "With the same couplings, quantum spins S would have mean-field and Curie–Weiss temperatures (S + 1)/S times as large as these classical ones.", "The remaining notes are on the crystal's structure and ground state.", "Few compounds of Pa have been made, so a missing competing phase is likelier than usual.", "A partly filled 5f shell has several states in r²SCAN, and a calculation can end in one that is up to 0.1 eV per atom above the lowest, with another gap and another ranking of the magnetic orders.", "r²SCAN puts the filled 5f levels of protactinium too high and the empty ones too low, so the real gap may be much wider than r²SCAN's, as it was by 1.5 to 2 eV in our tests of three dioxides.", "With spin–orbit coupling a gap in r²SCAN+rVV10 is usually too narrow, so it needn't be nearer the real one than the gap without.", "r²SCAN+rVV10 can choose the wrong magnetic order, or give one to a crystal that really has none."], "caution": "Some of these results are doubtful; see the notes after them.", "values": {"curie_temperature_K": null}, "structure": {"cell": {"a": 5.782, "c": 5.202}, "sites": [["Pa", "1a", 0, 0, 0], ["H", "2d", "1/3", "2/3", 0.4037], ["P", "2d", "1/3", "2/3", 0.6725], ["O", "6i", 0.1878, 0.8122, 0.7591]], "relaxed_in": "r²SCAN+rVV10", "starting_structure": "a calculated one, made by putting other elements into a structure from the Materials Project or the Crystallography Open Database and relaxing it with the learned potential PET-OMat"}, "ground_state": {"method": "r²SCAN+rVV10", "program": "dft", "energy_above_hull_meV_per_atom": 0, "magnetic_order": "ferromagnetic", "kind_of_order_is_decided_in_this_method": false}, "notes_on_the_results": {"notes": ["Because of the f moments of Pa, none of the figures below is given as a value.", "They are fitted to E = −Σ J e·e over pairs of unit vectors, so a positive J favours parallel spins. There are 3 couplings, out to 7.8 Å, which take in those of longer bonds. They have as many terms as there are energies, so nothing tests the fit. The spins are Pa 1.0 μB, by the orders' net moments. Spin–orbit coupling is left out, and the functional describes the f moments of Pa badly, so what follows may be far from the truth. One of the orders lies 0.14 meV per spin below the calculated order.", "The chief couplings in meV, each with the first atom's number of such neighbours: Pa–Pa −0.04 (2 at 5.20 Å), −0.02 (6 at 5.78 Å), +0.01 (12 at 7.78 Å).", "All of one atom's couplings add up to: Pa −0.12 meV.", "Cooled in UppASD, the model ends in a spiral with a period of about 6.7 Å, 0.16 meV per spin below this order. In that state the Pa–Pa pairs at 5.20 Å that are parallel in this order have a mean cosine of −1.00, and the Pa–Pa pairs at 5.78 Å that are parallel in this order have a mean cosine of −0.50.", "In a classical Monte Carlo (UppASD) the cooled state orders at 0.47 K, against 0.74 K in mean field. That state isn't the collinear order that was calculated. The Curie–Weiss temperature is −0.47 K for these classical spins.", "The remaining notes are on the crystal's structure and ground state.", "The ground state's moments on protactinium are the spins alone, without the orbital moments that spin–orbit coupling brings. The real moments on protactinium, and their order, may be quite different, or they may vanish.", "The magnetic order is undecided, since the lowest states are too close to rank with confidence.", "The gap depends on the order: in r²SCAN+rVV10 and on the same k-points, another state, with opposed spins and no net moment, has a gap that is 0.09 eV wider."]}, "run_times": {"this_property": ["r²SCAN+rVV10 single point, 4 runs (22 atoms, 36 k-points, spin-polarised): 7 to 15 s each on 16 vCPUs (Intel Xeon), summing to 43 s.", "r²SCAN+rVV10 single point, 2 runs (22 atoms, 36 k-points, spin-polarised): 18 s each on 4 vCPUs (Intel Xeon).", "UppASD, classical Heisenberg Monte Carlo temperature scan with the model's ground state (1 spin and 10 couplings per cell, supercells of some thousands of spins): 28 s on 16 vCPUs (AMD EPYC).", "Together these used 21 vCPU-minutes."]}}